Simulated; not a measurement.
{"formula": "Sc4NiPd2", "space_group": "R-3m", "property": "orbital make-up of the electronic states", "method": {"name": "r²SCAN, with Löwdin's projections of the states", "program": "our DFT code", "known_error": "In our tests on 61 crystals, our DFT code and VASP agreed within 0.05 eV on a centre and 1 point on a share nine times in ten, but another choice of orbitals often changes a share by 10 to 60% of itself, and typically moves a centre by 0.1 eV, or by 0.3 for an early metal's d and 0.7 for a metal's p."}, "notes": ["Our DFT code projects the states on free atoms' orbitals, made orthogonal by Löwdin's method, and our own script averages over energy, so counts and shares are approximate.", "A shell's centre is the mean energy of the middle 80% of its filled states, over all its element's atoms, and its marks are the means around their 10% and 90% points. Its count includes its share of the bonds, so a formally empty shell has one too.", "Energies are from the Fermi level, and states are counted down to −12 eV, or −17 for Sc 3d. A shell may have gaps between its marks, so its centre is a mean and needn't be a level. Weight in a distant band can pull a mark far out, and the centre too.", "Densities of states are of both spins, and are converged to about 5%, except beside narrow peaks and in dips. Those at the Fermi level are averaged over about 0.1 eV, so beside a steep edge they take in its tail.", "The rest of the states lies in shells that aren't named, such as most elements' outer s, or in no orbital, as between the atoms. Most metals' empty p shells aren't projected on, so their neighbours' counts and shares take in part of that weight.", "The d shell of Sc is wide enough to take in part of the neighbours' states, so its weight in the filled states and at the Fermi level can be too high."], "structure": {"cell": {"a": 4.558, "c": 22.362}, "sites": [["Sc", "6c", 0, 0, 0.1245], ["Sc", "6c", 0, 0, 0.3753], ["Ni", "3a", 0, 0, 0], ["Pd", "6c", 0, 0, 0.2524]], "relaxed_in": "r²SCAN", "starting_structure": "a calculated one from the Alexandria database"}, "values": {"filled_shells": {"Sc 3d": {"electrons_per_atom": 1.8, "centre_eV": -2.07, "lower_mark_eV": -4.3, "upper_mark_eV": -0.3}, "Ni 3d": {"electrons_per_atom": 8.9, "centre_eV": -2.05, "lower_mark_eV": -2.9, "upper_mark_eV": -1.5}, "Pd 4d": {"electrons_per_atom": 9.2, "centre_eV": -4.06, "lower_mark_eV": -4.4, "upper_mark_eV": -3.3}}, "states_at_the_fermi_level_per_eV_per_atom": 0.7, "mean_states_per_eV_per_atom_in_ranges_from_the_fermi_level": {"−1.5 to 0 eV": 0.56, "−0.3 to 0 eV": 0.58, "0 to 0.3 eV": 0.74, "0 to 1.5 eV": 1.24}, "shares_at_the_fermi_level_percent": {"Sc 3d": 58, "Ni 3d": 10, "Pd 4d": 6, "the rest": 25}, "states_at_the_fermi_level_per_eV_per_atom_of_its_element": {"Sc 3d": 0.72, "Ni 3d": 0.51, "Pd 4d": 0.16}}, "ground_state": {"method": "r²SCAN", "program": "our DFT code", "energy_above_hull_meV_per_atom": 69, "magnetic_order": "none"}, "notes_on_the_results": {"notes": ["Within 1.5 eV of the Fermi level the density of states, per eV and atom and averaged over about 0.1 eV, is highest (1.68) at +1.10 eV. Within 1.5 eV of the Fermi level it is lowest (0.39) at −1.05 eV."]}, "run_times": {"this_property": ["Our DFT code, r²SCAN single point with density of states (7 atoms, 9×9×9 k-mesh, 17×17×17 k-mesh for the density of states): 55 s on 16 vCPUs (Intel Xeon)."]}}